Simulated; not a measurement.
{"fragment": "Al(CH3CH(CH2)CH3)F2", "formula": "AlC4H9F2", "abbreviations": {"CH3CH(CH2)CH3": "isobutyl, C4H9"}, "face": "Al₃Ta(110)", "about": "Part of a network of reactions for the thermal atomic layer deposition of Al3Ta on itself. The slab was cut from the crystal at rev-vdW-DF2's lattice (a = 3.846, c = 8.550 Å), and is 8.1 Å thick, with its lowest 57% of atoms held and Al outermost. In rev-vdW-DF2 it had the lowest surface energy of 23 endings of 9 low-index faces that aren't polar, each in its smallest cell, at chemical potentials midway between those of the film's equilibria with its two neighbouring solids. In rev-vdW-DF2's tests of this slab with Cl, CO and an adatom, a finer k-mesh than the energies' moved an energy of adsorption by up to 0.01 eV (0.7%), a wider cell (where the site was the same) by 0.01 eV (0.6%), and more held layers by 0.04 eV (2.3%), where the percentages are of those energies' mean size.", "method": "Plane-wave PAW DFT. rev-vdW-DF2 made the structures and vibrations, from starts that learned potentials proposed, and r²SCAN+rVV10, optB88-vdW and RPBE are single points on those structures. optB88-vdW is close kin to rev-vdW-DF2, so their agreement shows little, and RPBE has no dispersion, so it binds large fragments too weakly. A star marks what is adsorbed. Each fragment is alone in its cell on a clean face, where a film that grows is crowded and rough. Energies are electronic, with no zero-point energy unless they say so. The slab is Al66Ta18, with its lowest 48 atoms held, in a cell of 1.40 nm² by 27.5 Å, with a dipole correction. Its k-mesh is 2×2 shifted for structures and 3×3 for energies, which are extrapolated from a Gaussian smearing of 0.2 eV. Each energy had a search for lower electronic states. rev-vdW-DF2's also tested for a magnet, and the other methods have spin only where it found one. Free molecules and solids were relaxed in rev-vdW-DF2 too, in cells and meshes of their own, and each method has one cutoff for them and the slab. Atoms count as bonded within 1.22 times the sum of their covalent radii plus 0.1 Å, and hollows of different stacking aren't told apart. Wavenumbers are with the slab held still, so by the reduced mass the stretch of a bond to one of its atoms is too low, by up to about half where that atom is much the lighter.", "search": "The learned potential PET-MAD relaxed 112 starts, which were made by docking it at random sites. It then tried 96 changes to the lowest. Another learned potential relaxed 144 more starts. DFT relaxed 5 of the proposed structures.", "known_errors": ["Against 9 binding energies of H, O and small molecules on Ru, Rh and Ir, derived from measurements, the mean absolute error was 0.33 eV (29% of the mean size) in rev-vdW-DF2, 0.49 (43%) in r²SCAN+rVV10, 0.33 (29%) in optB88-vdW and 0.29 (25%) in RPBE. In rev-vdW-DF2, all of them were too strong. RPBE's error is mostly that of NH₃ and two alkanes, which it binds too weakly or not at all. In rev-vdW-DF2, 7 differences between them of over 0.2 eV (0.61 on average) were 25% off, and 100% had the right sign. So rev-vdW-DF2 missed our pass mark (0.2 eV and 25%, with differences under 50% off and 85% right in sign). Trends between faces are barely tested. No measured case had a halogen, a precursor or a large ligand, or was on Mo or a compound.", "In all 26 whole reactions that were checked against tabulated enthalpies (of metal halides, carbonyls and RuO₄), all four methods put the way from the gaseous precursor to the film too far uphill, by a mean 1.6 to 1.9 eV a molecule (47% to 57% of the mean size). Their spread doesn't show this error, and how it's shared among the steps is unknown.", "A random 75 early fragments were searched again, about three times as hard and from another seed. In rev-vdW-DF2 that found a state over 0.1 eV lower (3% of a mean formation energy) in 6 of them, by at most 0.8 eV. The larger ones among them had had about 50 to 65 starts on PET-MAD, where later ones have 112."], "adsorption_energy_eV": {"reaction": "Al(CH3CH(CH2)CH3)F2(g) → Al(CH3CH(CH2)CH3)F2*", "rev-vdW-DF2": -2.26, "r²SCAN+rVV10": -2.54, "optB88-vdW": -2.31, "RPBE": -1.3, "range": "1.24 eV, 59% of their mean size (0.28 eV without RPBE)", "signs": "agree"}, "formation_energy_eV": {"reaction": "Al(solid) + 4 CH4(g) + 2 HF(g) → Al(CH3CH(CH2)CH3)F2* + 4.5 H2(g)", "rev-vdW-DF2": -2.38, "r²SCAN+rVV10": -2.38, "optB88-vdW": -2.72, "RPBE": -0.7, "range": "2.02 eV, 99% of their mean size (0.34 eV without RPBE)", "signs": "agree"}, "desorption": {"about": "Whole, by detailed balance with an ideal gas, assuming that every collision sticks with no barrier, on 15 sites a nm². It may react sooner. The adsorbate's atoms vibrate harmonically on a rigid slab, with imaginary modes and those under 50 cm⁻¹ raised to that, which understates the entropy of what is loosely bound.", "°C": [200, 300, 400], "rev-vdW-DF2_zero_point_change_on_adsorbing_eV": -0.01, "free_energy_of_adsorption_at_10_Pa_eV": {"rev-vdW-DF2": [-0.85, -0.56, -0.27], "r²SCAN+rVV10": [-1.14, -0.85, -0.56], "optB88-vdW": [-0.9, -0.61, -0.32], "RPBE": [0.11, 0.4, 0.68]}, "log10_rate_constant_per_s": {"rev-vdW-DF2": [-5.2, -1.1, 1.7], "r²SCAN+rVV10": [-8.2, -3.6, -0.4], "optB88-vdW": [-5.7, -1.5, 1.4], "RPBE": [5.0, 7.3, 8.9], "range": [13.2, 10.9, 9.3], "range_without_RPBE": [3.0, 2.5, 2.1]}}, "in_rev-vdW-DF2": {"bonded": "Al to 2 Al and 1 Ta; F to 1 Al (×2)", "bonds_to_the_slab_Å": {"Al1–Al(s)": [2.78, 2.79], "Al1–Ta(s)": [2.83], "F15–Al(s)": [1.88], "F16–Al(s)": [1.87]}, "own_bonds_Å": {"Al1–C2": 1.97, "C2–C5": 1.53, "C5–C7": 1.53, "C5–C11": 1.53, "Al1–F15": 1.86, "Al1–F16": 1.87}, "bader_charge_e": -0.92, "bader_charges_e": {"Al1": 1.76, "C2": -0.67, "C5": 0.08, "C7": 0.03, "C11": 0.01, "F15": -0.96, "F16": -0.96}, "work_function_eV": {"clean": 4.01, "with_it": 4.01}, "d_band_centre_of_the_bonded_atoms_when_clean_eV": 0.47, "largest_move_of_a_slab_atom_Å": 0.12, "wavenumbers_cm-1": "29 60 70 92 105 117 160 172 208 232 233 264 318 332 370 380 428 441 471 635 650 803 888 935 939 986 1045 1136 1164 1171 1270 1277 1346 1363 1385 1426 1435 1447 1449 2617 2883 2921 2927 2930 2983 2989 2993 2999", "poses_and_their_eV_above_it_on_the_structures_mesh": [["Al to 2 Al and 1 Ta; F to 1 Al (×2)", 0.0], ["Al to 4 Al and 1 Ta; F to 1 Al (×2)", 0.02], ["Al to 2 Al and 1 Ta; F to 1 Al (×2)", 0.12]], "structure_Å": "Al1 0.00 0.00 1.60; C2 -0.03 1.19 3.17; H3 0.03 0.58 4.08; H4 -1.03 1.67 3.19; C5 1.06 2.27 3.21; H6 1.11 2.77 2.20; C7 0.74 3.40 4.19; H8 1.52 4.19 4.17; H9 -0.22 3.87 3.96; H10 0.69 3.01 5.22; C11 2.44 1.68 3.48; H12 2.71 0.90 2.74; H13 2.47 1.21 4.47; H14 3.23 2.45 3.45; F15 -1.31 -1.29 1.86; F16 1.30 -1.31 1.87; Ta(s) 0.01 0.34 -1.21; Al(s) 1.46 -1.81 0.07; Al(s) -1.44 -1.81 0.06"}, "run_times": ["a search for a fragment's poses with the learned potential PET-MAD (100 atoms): 1,039 s on 16 vCPUs (AMD EPYC).", "relaxations with a learned potential, and not DFT (100 atoms): 34 s on one shared H100.", "rev-vdW-DF2 relaxation of a slab, 6 runs (84 to 100 atoms): 35 to 684 s each on 16 vCPUs (AMD EPYC, Intel Xeon).", "rev-vdW-DF2 single point on a slab, with a search for lower electronic states, 4 runs (84 to 100 atoms): 17 to 246 s each on 16 vCPUs (AMD EPYC).", "r²SCAN+rVV10 single point on a slab, with a search for lower electronic states, 2 runs (84 to 100 atoms): 101 to 213 s each on 16 vCPUs (AMD EPYC).", "optB88-vdW single point on a slab, with a search for lower electronic states, 2 runs (84 to 100 atoms): 38 to 60 s each on 16 vCPUs (AMD EPYC).", "RPBE single point on a slab, with a search for lower electronic states, 2 runs (84 to 100 atoms): 43 to 51 s each on 16 vCPUs (AMD EPYC).", "rev-vdW-DF2 force constants of an adsorbate by finite differences in the DFT code, 3 runs (100 atoms): 1,461 to 1,819 s each on 16 vCPUs (Intel Xeon)."]}